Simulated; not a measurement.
{"fragment": "CHCCH", "formula": "C3H2", "face": "HfN(100)", "about": "Part of a network of reactions for the thermal atomic layer deposition of HfN on itself. The slab was cut from the crystal at rev-vdW-DF2's lattice (a = 4.529 Å), and is 6.9 Å thick, with its lowest 50% of atoms held and Hf and N outermost. In rev-vdW-DF2 it had the lowest surface energy of 6 endings with the film's own formula, of 6 low-index faces that aren't polar, each in its smallest cell. In rev-vdW-DF2's tests of this slab with Cl, CO and an adatom, a finer k-mesh than the energies' moved an energy of adsorption by up to 0.02 eV (1.1%), a wider cell (where the site was the same) by 0.01 eV (0.6%), and more held layers by 0.07 eV (3.0%), where the percentages are of those energies' mean size. Its low work function can bring the program's warning of density in the vacuum, but 7.5 Å more vacuum moved the energies of NH₃, NH₂ and Br by at most 0.001 eV (0.1% of their binding). Vibrations are taken on a rigid slab, so by the reduced mass the stretch of a bond to one of its N, other than H's, can be a quarter or more too low.", "method": "Plane-wave PAW DFT. rev-vdW-DF2 made the structures and vibrations, from starts that learned potentials proposed, and r²SCAN+rVV10, optB88-vdW and RPBE are single points on those structures. optB88-vdW is close kin to rev-vdW-DF2, so their agreement shows little, and RPBE has no dispersion, so it binds large fragments too weakly. A star marks what is adsorbed. Each fragment is alone in its cell on a clean face, where a film that grows is crowded and rough. Energies are electronic, with no zero-point energy unless they say so. The slab is Hf40N40, with its lowest 40 atoms held, in a cell of 1.03 nm² by 22.5 Å, with a dipole correction. Its k-mesh is 2×2 shifted for structures and 3×3 for energies, which are extrapolated from a Gaussian smearing of 0.2 eV. Each energy had a search for lower electronic states. rev-vdW-DF2's also tested for a magnet, and the other methods have spin only where it found one. Free molecules and solids were relaxed in rev-vdW-DF2 too, in cells and meshes of their own, and each method has one cutoff for them and the slab. Atoms count as bonded within 1.22 times the sum of their covalent radii plus 0.1 Å, and hollows of different stacking aren't told apart. Wavenumbers are with the slab held still, so by the reduced mass the stretch of a bond to one of its atoms is too low, by up to about half where that atom is much the lighter.", "search": "The learned potential PET-MAD relaxed 112 starts, which were made by docking it at random sites. It then tried 64 changes to the lowest. Another learned potential relaxed 144 more starts. DFT relaxed 4 of the proposed structures.", "known_errors": ["Against 9 binding energies of H, O and small molecules on Ru, Rh and Ir, derived from measurements, the mean absolute error was 0.33 eV (29% of the mean size) in rev-vdW-DF2, 0.49 (43%) in r²SCAN+rVV10, 0.33 (29%) in optB88-vdW and 0.29 (25%) in RPBE. In rev-vdW-DF2, all of them were too strong. RPBE's error is mostly that of NH₃ and two alkanes, which it binds too weakly or not at all. In rev-vdW-DF2, 7 differences between them of over 0.2 eV (0.61 on average) were 25% off, and 100% had the right sign. So rev-vdW-DF2 missed our pass mark (0.2 eV and 25%, with differences under 50% off and 85% right in sign). Trends between faces are barely tested. No measured case had a halogen, a precursor or a large ligand, or was on Mo or a compound.", "A random 75 early fragments were searched again, about three times as hard and from another seed. In rev-vdW-DF2 that found a state over 0.1 eV lower (3% of a mean formation energy) in 6 of them, by at most 0.8 eV. The larger ones among them had had about 50 to 65 starts on PET-MAD, where later ones have 112."], "formation_energy_eV": {"reaction": "3 CH4(g) → CHCCH* + 5 H2(g)", "rev-vdW-DF2": 3.89, "r²SCAN+rVV10": 3.97, "optB88-vdW": 3.62, "RPBE": 4.52, "range": "0.90 eV, 22% of their mean size (0.35 eV without RPBE)", "signs": "agree"}, "in_rev-vdW-DF2": {"bonded": "C to 1 Hf (×2); C to 2 Hf", "bonds_to_the_slab_Å": {"C1–Hf(s)": [2.25], "C3–Hf(s)": [2.85, 2.85], "C4–Hf(s)": [2.25]}, "own_bonds_Å": {"C1–H2": 1.1, "C1–C3": 1.32, "C3–C4": 1.32, "C4–H5": 1.1}, "bader_charge_e": -1.15, "bader_charges_e": {"C1": -0.4, "H2": 0.04, "C3": -0.43, "C4": -0.4, "H5": 0.04}, "work_function_eV": {"clean": 2.87, "with_it": 3.46}, "d_band_centre_of_the_bonded_atoms_when_clean_eV": 1.44, "largest_move_of_a_slab_atom_Å": 0.26, "wavenumbers_cm-1": "91 138 154 351 386 447 482 563 661 896 934 1131 1779 3021 3025", "poses_and_their_eV_above_it_on_the_structures_mesh": [["C to 1 Hf (×2); C to 2 Hf", 0.0], ["C to 1 Hf; C to 2 Hf", 0.1]], "structure_Å": "C1 0.00 0.00 2.35; H2 -0.40 -0.77 3.02; C3 1.23 0.46 2.48; C4 2.45 0.93 2.35; H5 2.85 1.68 3.04; Hf(s) -0.30 -0.01 0.12; Hf(s) 2.74 0.97 0.12"}, "run_times": ["a search for a fragment's poses with the learned potential PET-MAD (85 atoms): 367 s on 16 vCPUs (AMD EPYC).", "relaxations with a learned potential, and not DFT (85 atoms): 24 s on one shared H100.", "rev-vdW-DF2 relaxation of a slab, 5 runs (80 to 85 atoms): 41 to 307 s each on 16 vCPUs (AMD EPYC, Intel Xeon).", "rev-vdW-DF2 single point on a slab, with a search for lower electronic states, 4 runs (80 to 85 atoms): 29 to 659 s each on 16 vCPUs (AMD EPYC, Intel Xeon).", "r²SCAN+rVV10 single point on a slab, with a search for lower electronic states, 2 runs (80 to 85 atoms): 244 to 399 s each on 16 vCPUs (AMD EPYC, Intel Xeon).", "optB88-vdW single point on a slab, with a search for lower electronic states, 2 runs (80 to 85 atoms): 91 to 164 s each on 16 vCPUs (AMD EPYC, Intel Xeon).", "RPBE single point on a slab, with a search for lower electronic states, 2 runs (80 to 85 atoms): 51 to 127 s each on 16 vCPUs (AMD EPYC, Intel Xeon).", "rev-vdW-DF2 force constants of an adsorbate by finite differences in the DFT code (85 atoms): 742 s on 16 vCPUs (Intel Xeon)."]}